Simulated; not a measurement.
{"formula": "Cu2Zn0.75Fe0.25SnS4", "space_group": "I-42m", "property": "random alloy", "of": {"alloy": "Cu2Zn1-xFexSnS4", "x": 0.25}, "method": {"name": "r²SCAN on a special quasirandom cell of 128 atoms, at 0 K and without the entropy of mixing; the gap is HSE06's without spin–orbit coupling, from that cell's highest filled level to its lowest empty one", "program": "The DFT code, and icet 4.0 for the arrangement", "known_error": "We have no test on such alloys, and in our tests on seven alloys with a gap and no moments, whose interaction parameters were between 0 and 0.25 eV, those lay 0.03 eV from measured or fitted values on average, usually above."}, "notes": ["In our tests two codes' mixing energies differed by up to 1.3 meV per atom, which here would be 0.06 eV in the interaction parameter.", "Without a U, r²SCAN's gap in a compound with moments on an open d shell can be several times too narrow, or missing.", "r²SCAN can choose the wrong magnetic order for an end member, or give one to a crystal that really has none.", "The cell holds only 4 Fe atoms, so it is a rough stand-in for a random alloy.", "The distances are means over each shared site's 4 nearest atoms."], "values": {"band_gap_eV": null, "mixing_energy_meV_per_atom": -0.3, "interaction_parameter_eV_per_shared_site": -0.013, "formation_energy_eV_per_atom": -0.548, "net_spin_moment_μB_per_atom": 0.0, "mean_sizes_of_spin_moments_in_atomic_spheres_μB": {"Fe": 3.22}, "density_g_per_cm3": 4.59, "volume_Å3_per_atom": 19.78, "volume_above_vegards_law_percent": 0.0, "mean_nearest_neighbour_distances_Å": {"Zn–S": 2.35, "Fe–S": 2.32}}, "structure": {"cell": {"a": 5.414, "c": 10.799}, "sites": [["Cu", "4d", 0, 0.5, 0.25], [{"Zn": 0.75, "Fe": 0.25}, "2a", 0, 0, 0], ["Sn", "2b", 0, 0, 0.5], ["S", "8i", 0.2414, 0.2414, 0.1327]], "relaxed_in": "r²SCAN", "starting_structure": "one between the relaxed Cu2ZnSnS4 and Cu2FeSnS4, both begun in the structure of Cu2ZnSnS4, which is a calculated one from the Materials Project"}, "ground_state": {"method": "r²SCAN", "program": "dft", "energy_above_hull_meV_per_atom": 9}, "notes_on_the_results": {"notes": ["Its gap in HSE06 has no value. The magnetic cell is over our size limit for HSE06, of about 1370 valence electrons.", "Among measured and predicted phases the hull is of Cu3SnS4 (I-42m), ZnS (F-43m), CuFeS2 (I-42d) and SnS (Pnma), and lies 9 meV per atom below the end members in this structure, from which the mixing energy is taken.", "The cell's spins were started in the antiferromagnetic order that was found for Cu2FeSnS4. No other start was tried, so a lower state may exist, and a real alloy's spins may be disordered. The mixing energy is taken from each end member's own lowest state, which for Cu2ZnSnS4 has no moments.", "The structure is the supercell's average, in Cu2ZnSnS4's symmetry, and the atoms lie up to 0.03 Å from its sites. A learned potential took the relaxation's first steps, and DFT finished it.", "The formation energy is relative to fcc Cu, ferromagnetic bcc Fe, hcp Zn, grey Sn and orthorhombic S₈."]}, "run_times": {"this_property": ["r²SCAN single point, 6 runs (8 atoms): from 3 s (75 k-points, light settings) to 6 s (256 k-points) on 4 vCPUs (AMD EPYC), summing to 28 s.", "r²SCAN relaxation (8 atoms, 147 k-points, 4 steps): 6 s on 4 vCPUs (AMD EPYC).", "r²SCAN single point with band energies, 3 runs (8 atoms, 147 k-points): from 9 s (bands at 3 k-points) to 17 s (bands at 90 k-points) on 4 vCPUs (AMD EPYC), summing to 35 s.", "r²SCAN+SOC single point with band energies (8 atoms, 75 k-points, bands at 8 k-points): 11 s on 4 vCPUs (AMD EPYC).", "r²SCAN+SOC single point with band energies (8 atoms, 75 k-points, with a search for the band edges over many further k-points): 10 s on 16 vCPUs (AMD EPYC).", "The learned potential PET-OMat, first guess at the structure, which DFT may not use (8 atoms): 10 s on 4 vCPUs (AMD EPYC).", "r²SCAN single point, 9 runs: from 7 s (8 atoms, 75 k-points, light settings) to 33 s (16 atoms, 64 k-points, spin-polarised, light settings) on 4 vCPUs (Intel Xeon), summing to 2.7 min.", "r²SCAN single point, 3 runs (spin-polarised): from 16 s (16 atoms, 64 k-points, light settings) to 15 min (128 atoms, 3×3×3 k-mesh) on 16 vCPUs (Intel Xeon), summing to 15 min.", "r²SCAN relaxation (8 atoms, 147 k-points, spin-polarised, 5 steps): 22 s on 4 vCPUs (Intel Xeon).", "r²SCAN relaxation (128 atoms, 12 k-points, spin-polarised, 4 steps): 14 min on 16 vCPUs (Intel Xeon).", "r²SCAN single point with band energies, 4 runs (spin-polarised): from 36 s (16 atoms, 128 k-points, bands at 15 k-points) to 35 min (128 atoms, 3×3×3 k-mesh, bands at 48 k-points) on 16 vCPUs (Intel Xeon), summing to 51 min.", "The learned potential PET-OMat, relaxations of the shaken end members, with the choice of their supercell (128 atoms): 32 s on 4 vCPUs (AMD EPYC).", "icet and the learned potential PET-OMat, search for a special quasirandom structure, and its relaxation to start DFT from (128 atoms): 28 s on 4 vCPUs (AMD EPYC).", "Together these used 22 vCPU-hours.", "Of these, the runs added for a random alloy's supercell (methods run: r²SCAN, a learned potential) used 22 vCPU-hours.", "A calculation may also rest on runs that weren't added for it.", "Its runs, timed or not, include those on its pure end members."]}}